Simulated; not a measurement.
{"formula": "Sr2InSe4", "space_group": "P-1", "property": "electric field gradients and quadrupole couplings", "method": {"name": "r²SCAN+rVV10", "program": "dft", "known_error": "In our tests on 74 crystals, 83 quadrupole couplings of various elements lay typically 10% from the measured ones, and within 25% four times in five, though small ones can be far off."}, "notes": ["The gradients are for atoms at rest. Vzz is the tensor's principal value of largest size. A coupling is the size of eQVzz/h, for the isotope's tabulated quadrupole moment Q (Stone, IAEA, INDC(NDS)-0833, 2021). A site's number counts its element's sites in the structure's order.", "Spin–orbit coupling is left out, which can move the gradients at and beside In. In our tests it moved some heavy elements' by next to nothing, and Bi's in Bi₂Se₃ by over half.", "The remaining notes are on the crystal's structure and ground state.", "The gap in r²SCAN+rVV10 is typically 20 to 30% too narrow, by our tests."], "caution": "Some of these results are doubtful; see the notes after them.", "values": {"sites": {"Sr1": {"Vzz_1e21_V_per_m2": 4.08, "asymmetry": 0.15, "isotope": "87Sr", "quadrupole_coupling_size_MHz": 30.1, "highest_NQR_line_MHz": 5.0}, "Sr2": {"Vzz_1e21_V_per_m2": -3.17, "asymmetry": 0.48, "isotope": "87Sr", "quadrupole_coupling_size_MHz": 23.4, "highest_NQR_line_MHz": 3.83}, "Sr3": {"Vzz_1e21_V_per_m2": 5.53, "asymmetry": 0.35, "isotope": "87Sr", "quadrupole_coupling_size_MHz": 40.8, "highest_NQR_line_MHz": 6.73}, "Sr4": {"Vzz_1e21_V_per_m2": 2.89, "asymmetry": 0.42, "isotope": "87Sr", "quadrupole_coupling_size_MHz": 21.3, "highest_NQR_line_MHz": 3.5}, "In1": {"Vzz_1e21_V_per_m2": -7.73, "asymmetry": 0.85, "Vzz_axis": "at 29° to its shortest bond (to Se)", "isotope": "115In", "quadrupole_coupling_size_MHz": 144, "highest_NQR_line_MHz": 22.6}, "In2": {"Vzz_1e21_V_per_m2": -12.7, "asymmetry": 0.57, "Vzz_axis": "towards a neighbouring Se", "isotope": "115In", "quadrupole_coupling_size_MHz": 237, "highest_NQR_line_MHz": 38.5}, "Se1": {"Vzz_1e21_V_per_m2": 60.3, "asymmetry": 0.02}, "Se2": {"Vzz_1e21_V_per_m2": -20.5, "asymmetry": 0.53}, "Se3": {"Vzz_1e21_V_per_m2": 25.8, "asymmetry": 0.1}, "Se4": {"Vzz_1e21_V_per_m2": 22.1, "asymmetry": 0.19}, "Se5": {"Vzz_1e21_V_per_m2": 22.9, "asymmetry": 0.15}, "Se6": {"Vzz_1e21_V_per_m2": 17.0, "asymmetry": 0.11}, "Se7": {"Vzz_1e21_V_per_m2": -13.3, "asymmetry": 0.99}, "Se8": {"Vzz_1e21_V_per_m2": 60.0, "asymmetry": 0.02}}}, "structure": {"cell": {"a": 6.192, "b": 10.099, "c": 13.153, "alpha": 104.54, "beta": 90.32, "gamma": 90.75}, "sites": [["Sr", "2i", 0.2405, 0.0825, 0.3712], ["Sr", "2i", 0.2538, 0.6222, 0.4786], ["Sr", "2i", 0.2555, 0.4353, 0.1103], ["Sr", "2i", 0.2587, 0.8866, 0.8473], ["In", "2i", 0.1583, 0.8027, 0.105], ["In", "2i", 0.323, 0.2079, 0.698], ["Se", "2i", 0.0567, 0.3605, 0.31], ["Se", "2i", 0.2629, 0.2121, 0.8918], ["Se", "2i", 0.2422, 0.3311, 0.5583], ["Se", "2i", 0.2437, 0.0514, 0.1146], ["Se", "2i", 0.2449, 0.616, 0.9414], ["Se", "2i", 0.2596, 0.9477, 0.609], ["Se", "2i", 0.2513, 0.7466, 0.2824], ["Se", "2i", 0.4445, 0.3608, 0.3083]], "relaxed_in": "r²SCAN+rVV10", "starting_structure": "a guess, made by putting other elements into a known structure and scaling its cell"}, "ground_state": {"method": "r²SCAN+rVV10", "program": "dft", "energy_above_hull_meV_per_atom": 48, "magnetic_order": "none"}, "notes_on_the_results": {"notes": ["By Löwdin's projections, In1's p orbital along the axis of Vzz holds 0.60 electrons, and the two across it 0.54 each on average; In2's p orbital along the axis of Vzz holds 0.58 electrons, and the two across it 0.51 each on average. These counts move charge from anions to cations, so they compare only between sites with like neighbours, and to about 0.03 electron. In our tests an imbalance of under 0.2 electron followed the gradient poorly.", "Where the asymmetry is near 1, Vzz's sign and axis say little."]}, "run_times": {"this_property": ["r²SCAN+rVV10 single point with electric field gradients (28 atoms, 60 k-points): 73 s on 16 vCPUs (Intel Xeon).", "r²SCAN+rVV10 single point (28 atoms, 60 k-points): 73 s on 16 vCPUs (Intel Xeon).", "Together these used 39 vCPU-minutes."]}}